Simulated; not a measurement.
{"formula": "La3CF5", "space_group": "C2/c", "property": "refractive index and optical absorption", "method": {"name": "r²SCAN by independent particles, moved to HSE06's gap, without excitons, local fields, phonons or spin–orbit coupling", "program": "dft", "known_error": "In our tests on 54 crystals with direct gaps over 1.2 eV, it missed the refractive index measured below the gap by 3% on average, while Abbe numbers were about a quarter too high, and absorption near the edge was often only half the measured."}, "notes": ["r²SCAN misplaces the f levels of La, so the transitions from or to them are unreliable.", "The onsets share the error of HSE06's gap. In our tests on 150 semiconductors to which it gave 1 to 4 eV, HSE06 missed the measured gap by 0.3 eV on average, and was up to about 1 eV too narrow in ionic ones.", "The remaining notes are on the crystal's structure and ground state.", "The gap of a halide in r²SCAN is typically 25 to 35% too narrow, by our tests."], "structure": {"cell": {"a": 11.84, "b": 8.364, "c": 13.842, "beta": 115.41}, "sites": [["La", "8f", 0.0735, 0.1123, 0.4269], ["La", "8f", 0.0742, 0.3593, 0.9186], ["La", "8f", 0.2325, 0.1246, 0.7334], ["C", "8f", 0.0411, 0.1339, 0.5867], ["F", "8f", 0.0455, 0.3908, 0.0902], ["F", "8f", 0.1299, 0.3847, 0.7617], ["F", "8f", 0.1348, 0.1366, 0.2553], ["F", "8f", 0.2045, 0.3795, 0.4203], ["F", "8f", 0.2205, 0.1326, 0.915]], "relaxed_in": "r²SCAN", "starting_structure": "a guess, made by putting other elements into another crystal's structure, and relaxing or resizing it with learned potentials"}, "values": {"refractive_index_at_long_wavelengths": 2.06, "electronic_permittivity": 4.25, "refractive_index_at_589_nm": 2.18, "refractive_index_at_589_nm_by_polarisation": {"at 22° from a": 2.14, "along b": 2.18, "at 48° from c": 2.22}, "birefringence_at_long_wavelengths": 0.067, "birefringence_at_589_nm": 0.079, "abbe_number": 10, "onset_of_direct_absorption_at_1_per_μm_eV": 3.21, "onset_above_band_gap_eV": 0.07, "onset_of_direct_absorption_at_10_per_μm_eV": 3.32, "direct_absorption_at_589_nm_per_μm": 0, "efficiency_of_an_ideal_solar_cell_0.5_μm_thick_by_direct_absorption_percent": 2.7}, "ground_state": {"method": "r²SCAN", "program": "dft", "energy_above_hull_meV_per_atom": 0, "magnetic_order": "none"}, "notes_on_the_results": {"notes": ["Every transition is moved up by 0.69 eV, which makes the least direct gap 3.14 eV, as in HSE06. That is also its band gap.", "The transition across r²SCAN's least direct gap, at Γ, is forbidden or nearly so: its Kane energy 2|p|²/m is under 0.01 eV. The first transition at that point whose mean Kane energy is 1 eV or more lies 2.14 eV higher.", "Some polarisation reaches 1 per μm at 3.19 eV, and at 3.29 eV all of them do, a spread of 0.10 eV. The first polarisation lies along c and the last nearly perpendicular to the bc plane, 85° apart.", "Up to 10 eV, the mean ε₂, smoothed by 0.1 eV, has peaks of 6.1 at 4.1 eV, 4.4 at 5.4 eV and 1.5 at 7.6 eV.", "Sunlight (AM1.5G) offers 1.2 mA/cm² above the band gap of 3.14 eV, of which a film 500 nm thick on a mirror, with no reflection at its front, absorbs 1.0. With only the radiative loss of a perfect absorber with that gap, a film's efficiency would be 2.7%."]}, "run_times": {"this_property": ["HSE06 single point with band energies (36 atoms, 24 k-points, bands at 2 k-points): 52 s on 32 vCPUs (AMD EPYC).", "r²SCAN single point with independent-particle optics (36 atoms, 30 k-points, 412 bands, k·p interpolation between the k-points): 2.0 min on 16 vCPUs (AMD EPYC).", "r²SCAN single point with independent-particle optics (36 atoms, 30 k-points, 1 k-point for the optics, 199 empty bands): 29 s on 16 vCPUs (AMD EPYC).", "Together these used 68 vCPU-minutes."]}}